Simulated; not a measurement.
{"formula": "Sr2Pd4Sn3As", "space_group": "P-4m2", "property": "plasma frequency and Fermi velocity", "method": {"name": "r²SCAN", "program": "The DFT code and BoltzTraP2 26.3.1", "known_error": "In our tests on 28 metals, its plasma frequencies missed the measured ones by 13% in the median and were mostly too high, most of all in the magnets Fe and FeSn, at 1.7 and 2.6 times the measured."}, "notes": ["BoltzTraP2 interpolated the bands from 228 irreducible k-points. The sums over the Fermi surface are at 300 K, without spin–orbit coupling. The plasma frequency is Drude's, unscreened. All electrons are taken to have one mean free path λ, which isn't calculated. Correlations that make electrons heavier are left out."], "values": {"plasma_frequency_eV": 4.31, "rms_fermi_velocity_1e5_m_per_s": 6.08, "resistivity_times_mean_free_path_1e-16_ohm_m2": 16.9, "lowest_plasma_frequency_eV": 2.63, "highest_plasma_frequency_eV": 4.94, "resistivity_times_mean_free_path_along_best_axis_1e-16_ohm_m2": 12.7, "resistivity_times_mean_free_path_along_worst_axis_1e-16_ohm_m2": 49.6}, "structure": {"cell": {"a": 4.664, "c": 10.422}, "sites": [["Sr", "2g", 0, 0.5, 0.2548], ["Pd", "1a", 0, 0, 0], ["Pd", "1b", 0.5, 0.5, 0], ["Pd", "2g", 0, 0.5, 0.6205], ["Sn", "1c", 0.5, 0.5, 0.5], ["Sn", "2g", 0, 0.5, 0.8769], ["As", "1d", 0, 0, 0.5]], "relaxed_in": "r²SCAN", "starting_structure": "a calculated one from the Alexandria database"}, "ground_state": {"method": "r²SCAN", "program": "dft", "energy_above_hull_meV_per_atom": 61, "magnetic_order": "none"}, "notes_on_the_results": {"notes": ["The plasma frequency is 4.94 eV in the ab plane and 2.63 along c, with a root mean square of 4.31. On their own k-mesh, these sums have 0.44 states per eV and atom at the Fermi level.", "The resistivity times λ is 12.7 × 10⁻¹⁶ Ω m² in the ab plane and 49.6 along c, with a harmonic mean of 16.9."]}, "run_times": {"this_property": ["r²SCAN single point with band energies (10 atoms, 196 k-points, bands at 40 k-points): 22 s on 4 vCPUs (AMD EPYC).", "r²SCAN single point with band energies, 4 runs (10 atoms, 196 k-points): from 18 s (bands at 105 k-points) to 41 s (bands at 320 k-points) on 16 vCPUs (AMD EPYC), summing to 2.0 min.", "BoltzTraP2, band interpolation and Boltzmann transport, 3 runs (10 atoms, 7 bands): from 5 s (105 irreducible k-points) to 7 s (40 irreducible k-points) on 4 vCPUs (AMD EPYC), summing to 18 s.", "Together these used 35 vCPU-minutes."]}}